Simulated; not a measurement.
{"formula": "WOCl4", "space_group": "I4", "property": "the phonon spectrum, its stability, and the vibrational entropy and zero-point energy", "method": {"name": "harmonic phonons, starting from the crystal as relaxed in r²SCAN+rVV10", "program": "dft", "settings": {"functional": "PBEsol"}, "run_in": "PBEsol", "as_run": ["The crystal was first relaxed again in that method, from 23.10 to 25.19 Å³ per atom (9% more than in r²SCAN+rVV10). That method has no dispersion forces, so the low modes that move whole layers, chains or molecules are unsure.", "The LO–TO splitting is from Born charges and ε∞ found by perturbation theory with PBEsol."], "by_quantity": ["standard entropy: PBEsol, harmonic, at 298 K, on the crystal relaxed again in that; relaxed again to a volume 9% larger than its ground state's", "heat capacity: PBEsol, harmonic, at constant volume, at 298 K, on the crystal relaxed again in that; relaxed again to a volume 9% larger than its ground state's", "highest phonon at Γ without LO–TO splitting: PBEsol, harmonic, on the crystal relaxed again in that; relaxed again to a volume 9% larger than its ground state's"], "in_general": "Force constants come from frozen waves, after relaxing the crystal again if the functional is another, and the LO–TO splitting from Born charges. Anharmonicity is left out, so a structure that heat keeps stable can have imaginary modes. Soft modes depend strongly on the cell, and therefore on the functional. Nine in ten simple crystals' entropies lie within 6% of measured ones (76 tests; CRC Handbook; Robie and Hemingway, 1995). The DFT code gives the forces and Born charges. Our own scripts find the force constants and frequencies at the calculated wavevectors. phonopy interpolates between them, and the scripts sum over its modes."}, "notes": ["Dispersion: every mode's frequency in cm⁻¹ along three lines from Γ, in the reciprocal axes of the conventional cell, up to the wave that doubles the primitive cell. A point with * is interpolated. At ζ = 0 the modes have the field of a long wave along that line."], "caution": "Some of these results are doubtful; see the notes after them.", "values": {"has_no_imaginary_phonon_by_PBEsol": "True (relaxed again to a volume 9% larger than its ground state's)", "lowest_optical_phonon_at_Γ_(negative_if_imaginary)_by_PBEsol_in_cm⁻¹": "48 (relaxed again to a volume 9% larger than its ground state's)", "highest_phonon_at_Γ_without_the_LO_shift_by_PBEsol_in_cm⁻¹": "780 (relaxed again to a volume 9% larger than its ground state's)", "lowest_phonon_among_the_waves_that_double_the_cell_(negative_if_imaginary)_by_PBEsol_in_cm⁻¹": "11 (relaxed again to a volume 9% larger than its ground state's)", "most_imaginary_phonon_(negative_or_0_if_there_is_none)_by_PBEsol_in_cm⁻¹": "0 (relaxed again to a volume 9% larger than its ground state's)", "top_of_the_phonon_spectrum_by_PBEsol_in_cm⁻¹": "975 (relaxed again to a volume 9% larger than its ground state's)", "mean_phonon_frequency_by_PBEsol_in_cm⁻¹": "230 (relaxed again to a volume 9% larger than its ground state's)", "ratio_of_the_lowest_phonon_gap's_upper_edge_to_its_lower_(1_if_there_is_no_gap)_by_PBEsol": "1.08 (relaxed again to a volume 9% larger than its ground state's)", "zero-point_energy_by_PBEsol_in_meV_per_atom": "42.8 (relaxed again to a volume 9% larger than its ground state's)", "vibrational_entropy_at_298_K_by_PBEsol_in_J/(K·mol_of_atoms)": "34.8 (relaxed again to a volume 9% larger than its ground state's)", "harmonic_heat_capacity_at_298_K_by_PBEsol_in_J/(K·mol_of_atoms)": "21.8 (relaxed again to a volume 9% larger than its ground state's)"}, "structure": {"cell": {"a": 8.429, "c": 3.901}, "sites": [["W", "2a", 0, 0, 0], ["O", "2a", 0, 0, 0.4438], ["Cl", "8c", 0.0705, 0.7396, 0.9256]], "relaxed_in": "r²SCAN+rVV10", "starting_structure": "a measured one from the Crystallography Open Database"}, "notes_on_the_results": {"notes": ["Harmonic phonons with PBEsol, by frozen waves at 8 distinct wavevectors, interpolated by phonopy from a superlattice that is at least 17 Å across. One further wave was calculated apart, and the interpolation doesn't use it. The crystal was first relaxed again in that method, from 23.10 to 25.19 Å³ per atom (9% more than in r²SCAN+rVV10). That method has no dispersion forces, so the low modes that move whole layers, chains or molecules are unsure. The LO–TO splitting is from Born charges and ε∞ found by perturbation theory with PBEsol.", "Structure in PBEsol: {\"group\": \"I4\", \"cell\": {\"a\": 8.823, \"c\": 3.883}, \"sites\": [[\"W\", \"2a\", 0, 0, 0], [\"O\", \"2a\", 0, 0, 0.4498], [\"Cl\", \"8c\", 0.0665, 0.7512, 0.9302]]} Neighbours: W has 2 O at 1.75 and 2.14 Å and 4 Cl at 2.29 Å [WO₂Cl₄ octahedron, uneven bonds, angles 83 to 97°]. O has 2 W at 1.75 and 2.14 Å (180° apart). Cl has 1 W at 2.29 Å. The shortest W–W distance is 3.88 Å.", "Stability: no mode is imaginary at the wavevectors that were calculated. Between them the interpolation dips to 17i cm⁻¹ in a few modes, which is probably its own error. Calculated directly at q = (1/2, 0, 0), where it gave 16i, the lowest mode is 11 cm⁻¹. At its other dips, calculated directly, the lowest mode is 8 cm⁻¹ at q = (1/4, 1/4, 0). Here q is in the reciprocal axes of the conventional cell. After ≡ comes the shortest equivalent wavevector.", "At Γ the optical modes are at 48, 97, 121 (×2), 132 (×2), 156, 203, 326, 338 (×2), 361 (×2), 389 and 780 cm⁻¹. That is without the field of a longitudinal wave, with which the highest is 884 cm⁻¹. The whole spectrum's top is 975 cm⁻¹.", "On the zone's boundary, where a wave doubles the cell, the lowest mode at each point is 11 cm⁻¹ at q = (1/2, 1/2, 0), 16 cm⁻¹ at q = (0, 0, 1) ≡ (1, 0, 0) and 42 cm⁻¹ at q = (1/2, 0, 1/2). The softest has 54% of its kinetic energy on W and 41% on Cl, and moves the atoms mostly along c.", "Branches, with each element's share of their kinetic energy: 7 from 0 to 122 cm⁻¹ (79% Cl, 19% W); 4 from 132 to 216 cm⁻¹ (72% Cl, 27% W); 6 from 321 to 394 cm⁻¹ (61% Cl, 30% O); 1 from 780 to 975 cm⁻¹ (94% O). The widest gap between them spans 386 cm⁻¹. The lowest gap runs from 122 to 132 cm⁻¹, and the frequency of its upper edge is 1.08 times that of its lower edge.", "The mean frequency is 230 cm⁻¹. By element it is 162 for W, 492 for O and 181 for Cl. At 298 K the root-mean-square displacement along one axis, averaged over all directions, is 0.289 Å for W, 0.313 Å for O and 0.330 Å for Cl. No displacement here counts as a value, and each may be far off, since they rest on the longest waves, which the interpolation makes too soft.", "The zero-point energy is 42.8 meV per atom, and the vibrational free energy, with it, is −18 meV per atom at 298 K, −154 at 600 K and −393 at 1000 K. At 298 K the entropy is 34.8 and the heat capacity at constant volume 21.8 J/(K·mol of atoms), which is 87% of 3R. These leave out anharmonicity and thermal expansion.", "Along (ζ, 0, 0), ζ = 0: 0 (×3), 48, 97, 121, 122, 132, 136, 156, 203, 326, 338, 348, 361, 389, 393, 780; ζ = 1/4*: 15i, 4i, 5, 46, 97, 121, 122, 132, 136, 156, 202, 326, 339, 347, 363, 389, 390, 780; ζ = 1/2: 11, 17, 20, 42, 97, 122, 122, 134, 136, 156, 202, 328, 343, 347, 369, 386, 389, 780; ζ = 3/4*: 7, 21, 23, 36, 96, 122 (×2), 136, 136, 157, 201, 331, 344, 346, 374, 379, 388, 780; ζ = 1: 16, 28 (×2), 32, 96, 122 (×2), 136 (×2), 156, 201, 334, 345 (×2), 377 (×2), 388, 780.", "Along (ζ, ζ, 0), ζ = 0: as above; ζ = 1/8*: 12i, 3i, 7, 47, 97, 121, 122, 132, 136, 156, 203, 326, 337, 348, 361, 389, 393, 780; ζ = 1/4: 8, 9, 17, 45, 97, 122, 122, 132, 137, 156, 202, 327, 336, 347, 359, 389, 393, 780; ζ = 3/8*: 4, 12, 19, 42, 97, 122, 122, 132, 137, 156, 202, 329, 334, 347, 358, 388, 394, 780; ζ = 1/2: 11, 15, 23, 41, 97, 122, 122, 132, 137, 156, 202, 329, 332, 347, 358, 389, 393, 780.", "Along (0, 0, ζ), ζ = 0: 0 (×3), 48, 97, 121 (×2), 132 (×2), 168, 203, 326, 338 (×2), 361 (×2), 389, 884; ζ = 1/4*: 22, 22, 48, 90, 91, 96, 97, 145, 145, 191, 202, 323, 330, 331, 357, 357, 386, 945; ζ = 1/2*: 43, 43, 44, 62, 63, 95, 118, 147, 147, 202, 216, 322, 331, 333, 349, 349, 383, 972; ζ = 3/4*: 25, 27, 37, 94, 94, 96, 96, 147, 147, 182, 201, 329, 334, 335, 366, 367, 384, 911; ζ = 1: 16, 28 (×2), 32, 96, 122 (×2), 136 (×2), 156, 201, 334, 345 (×2), 377 (×2), 388, 780.", "In PBEsol the crystal relaxed again to a volume 9% larger than its ground state's. So a difference from a value for the ground state's structure may be partly the structure's."], "on_the_method": {"caveats": ["Harmonic phonons with PBEsol, by frozen waves at 8 distinct wavevectors, interpolated by phonopy from a superlattice that is at least 17 Å across. One further wave was calculated apart, and the interpolation doesn't use it. The crystal was first relaxed again in that method, from 23.10 to 25.19 Å³ per atom (9% more than in r²SCAN+rVV10). That method has no dispersion forces, so the low modes that move whole layers, chains or molecules are unsure.", "In PBEsol the crystal relaxed again to a volume 9% larger than its ground state's. So a difference from a value for the ground state's structure may be partly the structure's.", "Stability: no mode is imaginary at the wavevectors that were calculated. Between them the interpolation dips to 17i cm⁻¹ in a few modes, which is probably its own error."]}}, "run_times": {"this_calculation": ["PBEsol single point, 47 runs: from 2 s (6 atoms, 81 k-points) to 22 s (12 atoms, 96 k-points) on 4 vCPUs, summing to 9.2 min.", "PBEsol single point, 61 runs: from 4 s (18 atoms, 4×4×4 k-mesh) to 31 s (36 atoms, 32 k-points) on 16 vCPUs, summing to 14 min.", "PBEsol relaxation, 2 runs (6 atoms): 7 s (320 k-points, 2 steps) and 31 s (81 k-points, 13 steps) on 4 vCPUs (AMD EPYC).", "PBEsol single point with band energies, 3 runs (6 atoms, 81 k-points): from 3 s (bands at 15 k-points) to 5 s (bands at 33 k-points) on 4 vCPUs (AMD EPYC), summing to 13 s.", "PBEsol DFPT permittivity and Born charges with their ground state (6 atoms, 160 k-points, 640-point k-mesh for the field's response in a reduced basis): 1.9 min on 4 vCPUs (AMD EPYC).", "phonopy, phonon spectrum and thermal properties from given force constants (6 atoms): 2 s on 4 vCPUs (AMD EPYC).", "phonopy, phonon dispersion from given force constants (6 atoms): 1 s on 4 vCPUs (AMD EPYC).", "Together these used 4.6 vCPU-hours."]}}